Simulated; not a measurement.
{"formula": "ZnCO3", "space_group": "R-3c", "property": "relaxed structure and ground state", "method": {"name": "PBE+D3", "program": "dft", "in_general": "The crystal is relaxed with density functional theory in a plane-wave PAW code, using PBE+D3, with spin. That is PBE, a GGA functional, with the D3(BJ) correction for dispersion forces. DFT starts from a learned potential's guess (PET-MAD or PET-OMat) where that lies near the starting structure, and from the starting structure too where the guess goes far. A few collinear magnetic orders are tried wherever a moment survives, and the relaxation keeps the starting symmetry unless such an order lowers it. All this is at 0 K, for perfectly ordered crystals, without zero-point energy, spin–orbit coupling or a Hubbard U."}, "structure": {"cell": {"a": 4.694, "c": 15.06}, "sites": [["Zn", "6b", 0, 0, 0], ["C", "6a", 0, 0, 0.25], ["O", "18e", 0.2754, 0, 0.25]], "relaxed_in": "PBE+D3", "starting_structure": "a measured one from the Crystallography Open Database", "before_relaxation": {"space_group": "R-3c", "cell": {"a": 4.653, "c": 15.025}, "sites": [["Zn", "6b", 0, 0, 0], ["C", "6a", 0, 0, 0.25], ["O", "18e", 0.2764, 0, 0.25]]}}, "values": {"volume_Å3_per_atom": 9.58, "density_g_per_cm3": 4.35, "formation_energy_eV_per_atom": -1.443, "band_gap_eV": 3.68, "least_direct_gap_eV": 4.62, "magnetic_order": "none"}, "measured": ["Measured at an unlisted temperature: a = 4.653 Å and c = 15.025 Å (American Mineralogist 46, 1283, 1961; COD 9000099). The relaxed volume is 2.0% larger. In the measured cell, the relaxed fractional coordinates put every atom within 0.01 Å of its measured place."], "notes_on_the_results": {"notes": ["Relaxed ZnCO₃: space group R-3c, 10 atoms in the primitive cell, 9.58 Å³ per atom, 4.35 g/cm³", "Neighbours: Zn has 6 O at 2.13 Å [ZnO₆ octahedron]. C has 3 O at 1.29 Å. O has 1 C at 1.29 Å and 2 Zn at 2.13 Å. The shortest Zn–Zn distance is 3.69 Å.", "Formation energy: −1.443 eV per atom, from hcp Zn (space group P6_3/mmc), graphite (space group P6_3/mmc) and O₂ molecules.", "Magnetism: no moments survive from a start with parallel spins.", "Band gap (PBE+D3): 3.68 eV, indirect, from the zone-boundary point k = (0, 0.5, 1) to a point near k = (0, 0, 0.97). The least direct gap is 4.62 eV, at a point near k = (0, 0, 0.54). Here k is in the reciprocal axes of the conventional cell."]}, "run_times": {"this_calculation": ["PBE+D3 single point, 2 runs (10 atoms): 2 s (448 k-points) and 3 s (100 k-points, spin-polarised) on 4 vCPUs (AMD EPYC).", "PBE+D3 relaxation (10 atoms, 100 k-points, 5 steps): 5 s on 4 vCPUs (AMD EPYC).", "PBE+D3 single point with band energies, 3 runs (10 atoms, 108 k-points): from 2 s (bands at 39 k-points) to 3 s (bands at 91 k-points) on 4 vCPUs (AMD EPYC), summing to 7 s.", "s-dftd3, D3 dispersion energies at several volumes (10 atoms): 1 s on 4 vCPUs (AMD EPYC).", "Together these used 72 vCPU-seconds."]}}